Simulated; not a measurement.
{"step": "HMe-amd* → Me-amd* + H*", "abbreviations": {"HMe-amd": "N,N'-dimethylacetamidine, C4H10N2", "Me-amd": "N,N'-dimethylacetamidinate, C4H9N2"}, "face": "Cu(111)", "about": "Part of a network of reactions for the thermal atomic layer deposition of Cu on itself. The slab was cut from the crystal at rev-vdW-DF2's lattice (a = 3.608 Å), and is 6.2 Å thick, with its lowest 50% of atoms held. In rev-vdW-DF2's tests of this slab with Cl, CO and an adatom, a finer k-mesh than the energies' moved an energy of adsorption by up to 0.02 eV (1.4%), a wider cell (where the site was the same) by 0.03 eV (2.2%), and more held layers by 0.04 eV (3.0%), where the percentages are of those energies' mean size.", "method": "Plane-wave PAW DFT in our DFT code. rev-vdW-DF2 made the structures and vibrations, from starts that learned potentials proposed, and r²SCAN+rVV10, optB88-vdW and RPBE are single points on those structures. optB88-vdW is close kin to rev-vdW-DF2, so their agreement shows little, and RPBE has no dispersion, so it binds large fragments too weakly. A star marks what is adsorbed. Each fragment is alone in its cell on a clean face, where a film that grows is crowded and rough. Energies are electronic, with no zero-point energy unless they say so. The slab is Cu64, with its lowest 32 atoms held, in a cell of 0.90 nm² by 25 Å, with a dipole correction. Its k-mesh is 2×2 shifted for structures and 4×4 shifted for energies, which are extrapolated from a Gaussian smearing of 0.2 eV. Each energy had a search for lower electronic states. rev-vdW-DF2's also tested for a magnet, and the other methods have spin only where it found one. Wavenumbers are with the slab held still, so by the reduced mass the stretch of a bond to one of its atoms is too low, by up to about half where that atom is much the lighter. Reactants and products are each at their lowest found, and apart, from runs that aren't among those timed here. Free molecules and solids were relaxed in rev-vdW-DF2 too, in cells and meshes of their own, and each method has one cutoff for them and the slab. Atoms count as bonded within 1.22 times the sum of their covalent radii plus 0.1 Å, and hollows of different stacking aren't told apart.", "search": "The learned potential PET-MAD began 18 scans and 40 guesses with the bonds half made, and refined the lowest, which it also tried at 24 other places. Another learned potential climbed from 32 copies of the lowest tops. DFT tried 2 of the lowest paths, and a lower one may exist. Moves between sites and conformers are taken to be faster than the step. One calculator jumped between all these structures, which is the likely cause of any warning on its trajectory's energy.", "known_errors": ["Against 15 barriers of small molecules on Ru, Rh, Ir and NiAl, derived from measurements (three are those of functionals that match molecular beams, one of them RPBE), the mean absolute error was 0.41 eV (46% of the mean size) in rev-vdW-DF2, 0.50 (55%) in r²SCAN+rVV10, 0.35 (39%) in optB88-vdW and 0.16 (18%) in RPBE. On average rev-vdW-DF2 put the 7 from the gas 0.56 eV (77%) too low, the 5 splittings on the surface 0.29 eV (31%) too low and the 3 recombinations 0.28 eV (22%) too high. In rev-vdW-DF2, 29 differences between them of over 0.2 eV (0.87 on average) were 58% off, and 86% had the right sign. So rev-vdW-DF2 missed our pass mark (0.2 eV and 25%, with differences under 50% off and 85% right in sign). RPBE met it. Trends between faces are barely tested. No measured case had a halogen, a precursor or a large ligand, or was on Mo or a silicide.", "A random 162 steps were searched again on PET-MAD alone, about three times as hard and from another seed. In rev-vdW-DF2 its top was over 0.1 eV lower (about 14% of a typical barrier) in 24, and that much higher in 11. Only 10 of the lower ones were converged saddles that lead to the products, and those were at most 0.5 eV lower.", "As a test of the program alone, VASP made r²SCAN+rVV10 single points on the same structures for 1099 steps of smaller fragments without spin. Its barriers differed from our DFT code's by a mean 0.004 eV (0.6% of their mean size), and by at most 0.03."], "outcome": "The top is a saddle that was converged on DFT's forces, with a negative curvature along its mode. DFT relaxations from its two sides gave the structures before and after it. Those could stop at 0.05 eV/Å, so either may be a shelf and no true minimum.", "top_above_the_reactants_eV": {"rev-vdW-DF2": 0.82, "r²SCAN+rVV10": 0.73, "optB88-vdW": 0.88, "RPBE": 1.08, "range": "0.35 eV, 40% of their mean size (0.15 eV without RPBE)"}, "top_above_the_free_molecule_eV": {"rev-vdW-DF2": -0.18, "r²SCAN+rVV10": -0.52, "optB88-vdW": -0.21, "RPBE": 1.18, "range": "1.70 eV, 325% of their mean size (0.34 eV without RPBE)", "signs": "differ, but only by RPBE's"}, "reaction_energy_eV": {"rev-vdW-DF2": 0.02, "r²SCAN+rVV10": -0.19, "optB88-vdW": 0.05, "RPBE": 0.26, "range": "0.45 eV, 346% of their mean size (0.24 eV without RPBE)", "signs": "differ"}, "rates": {"about": "By transition-state theory, at kT/h over the highest in free energy of the top and the two sides, with no tunnelling, diffusion or count of equivalent paths. Where two fragments meet, a constant is per site, and is to be multiplied by both coverages. The adsorbate's atoms vibrate harmonically on a rigid slab, with imaginary modes and those under 50 cm⁻¹ raised to that, which understates the entropy of what is loosely bound.", "°C": [200, 300, 400], "forward": {"rev-vdW-DF2_zero_point_change_to_the_top_eV": -0.2, "rev-vdW-DF2_prefactor_over_the_top_at_300_°C_per_s": "1.9e+12", "log10_rate_constant_per_s": {"rev-vdW-DF2": [5.7, 6.9, 7.7], "r²SCAN+rVV10": [6.6, 7.7, 8.4], "optB88-vdW": [5.0, 6.3, 7.3], "RPBE": [2.9, 4.6, 5.8], "range": [3.7, 3.1, 2.6], "range_without_RPBE": [1.6, 1.4, 1.1]}}, "backward": {"rev-vdW-DF2_zero_point_change_to_the_top_eV": -0.06, "rev-vdW-DF2_prefactor_over_the_top_at_300_°C_per_s": "8.5e+12", "log10_rate_constant_per_s": {"rev-vdW-DF2": [5.1, 6.5, 7.5], "r²SCAN+rVV10": [3.7, 5.3, 6.5], "optB88-vdW": [4.6, 6.1, 7.2], "RPBE": [4.7, 6.2, 7.3], "range": [1.4, 1.2, 1.0], "range_without_RPBE": [1.4, 1.2, 1.0]}}, "from_the_gas": {"about": "Of an ideal gas that is trapped at every collision, and then either leaves or takes this step, on 15 sites a nm².", "collisions_per_site_and_s_at_10_Pa": [8700.0, 7900.0, 7300.0], "log10_chance_per_collision": {"rev-vdW-DF2": [-1.7, -2.2, -2.5], "r²SCAN+rVV10": [0.0, -0.1, -0.3], "optB88-vdW": [-1.5, -2.0, -2.3], "RPBE": [-16.2, -14.2, -12.7], "range": [16.2, 14.1, 12.4], "range_without_RPBE": [1.7, 2.1, 2.2]}}}, "in_rev-vdW-DF2": {"apart": {"HMe-amd*": "N to 1 Cu", "Me-amd*": "N to 1 Cu (×2)", "H*": "H to 3 Cu"}, "along_the_path": {"before": {"eV_against_the_top_on_the_structures_mesh": -0.79, "parting_N11–H12_Å": 1.03, "bonded": "N to 1 Cu"}, "top": {"eV_against_the_top_on_the_structures_mesh": 0.0, "parting_N11–H12_Å": 1.51, "bonded": "N to 1 Cu (×2); H to 2 Cu"}, "after": {"eV_against_the_top_on_the_structures_mesh": -0.73, "parting_N11–H12_Å": 3.1, "bonded": "N to 1 Cu; N to 2 Cu; H to 3 Cu"}}, "at_the_top": {"bonds_to_the_slab_Å": {"N5–Cu(s)": [1.99], "N11–Cu(s)": [2.1], "H12–Cu(s)": [1.82, 1.83]}, "own_bonds_Å": {"C1–N5": 1.46, "N5–C6": 1.32, "C6–C7": 1.51, "C6–N11": 1.35, "N11–C13": 1.46}, "bader_charge_e": -0.34, "bader_charges_e": {"C1": 0.33, "N5": -1.11, "C6": 1.02, "C7": 0.02, "N11": -1.06, "C13": 0.33}, "work_function_eV": {"clean": 5.02, "with_it": 3.6}, "d_band_centre_of_the_bonded_atoms_when_clean_eV": -2.44, "largest_move_of_a_slab_atom_Å": 0.16, "wavenumbers_cm-1": "1122i 37 59 65 84 108 168 184 208 215 228 303 344 421 513 562 579 770 791 880 963 1004 1026 1070 1088 1099 1125 1146 1342 1355 1376 1405 1408 1425 1427 1430 1440 1460 1513 2886 2890 2942 2944 2945 2962 2968 3028 3064", "structure_Å": "C1 0.00 0.00 2.90; H2 -0.63 -0.44 3.69; H3 0.28 -0.81 2.21; H4 0.93 0.37 3.36; N5 -0.69 1.04 2.15; C6 -1.33 1.98 2.82; C7 -1.28 2.04 4.33; H8 -1.28 3.08 4.68; H9 -0.38 1.55 4.72; H10 -2.16 1.54 4.77; N11 -2.06 2.91 2.16; H12 -3.03 2.32 1.16; C13 -2.79 3.93 2.91; H14 -3.36 3.52 3.76; H15 -3.50 4.42 2.23; H16 -2.10 4.72 3.28; Cu(s) -0.60 0.93 0.16; Cu(s) -1.85 3.19 0.10; Cu(s) -3.22 0.92 0.00"}}, "notes": ["No barrier was sought between the gas and its adsorbed state."], "run_times": ["a search for a fragment's poses with the learned potential PET-MAD (80 atoms): 775 s on 16 vCPUs (Intel Xeon).", "a search for a step's saddles with the learned potential PET-MAD (80 atoms): 647 s on 16 vCPUs (AMD EPYC).", "rev-vdW-DF2 search for a saddle and its ends in our DFT code, with the learned potential PET-MAD choosing the steps (80 atoms): 1,762 s on 16 vCPUs (Intel Xeon).", "rev-vdW-DF2 relaxation of a slab in our DFT code (64 atoms): 33 s on 16 vCPUs (AMD EPYC).", "rev-vdW-DF2 single point on a slab in our DFT code, with a search for lower electronic states, 3 runs (64 to 80 atoms): 22 to 717 s each on 16 vCPUs (AMD EPYC, Intel Xeon).", "r²SCAN+rVV10 single point on a slab in our DFT code, with a search for lower electronic states, 2 runs (64 to 80 atoms): 210 to 406 s each on 16 vCPUs (AMD EPYC, Intel Xeon).", "optB88-vdW single point on a slab in our DFT code, with a search for lower electronic states, 2 runs (64 to 80 atoms): 71 to 73 s each on 16 vCPUs (AMD EPYC, Intel Xeon).", "RPBE single point on a slab in our DFT code, with a search for lower electronic states, 2 runs (64 to 80 atoms): 50 to 60 s each on 16 vCPUs (AMD EPYC).", "searches for saddles and their ends with a learned potential, and not DFT (80 atoms): 25 s on one shared H100.", "rev-vdW-DF2 force constants of an adsorbate by finite differences in our DFT code, 3 runs (80 atoms): 488 to 1,132 s each on 16 vCPUs (AMD EPYC, Intel Xeon)."]}